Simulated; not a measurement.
{"formula": "GdWO4Br", "space_group": "P-1", "property": "magnetic ground state among collinear orders", "method": {"name": "r²SCAN", "program": "dft", "known_error": "On compounds whose moments are Gd's in our tests, it told rightly whether a magnet has a net moment or is an antiferromagnet in 74 of 88, and gave a net moment to 14 of the 68 antiferromagnets. Its competing phases and elements may have used one too. Put on one zero, their energies agreed within 0.13 meV per atom in nine of ten, but about one magnetic run in fifty ended in another state."}, "notes": ["The moments are spins alone, and a site's is that within a sphere whose radius is about 0.4 of its atom's shortest bond.", "A label such as Gd1 counts that element's sites, in the structure's order.", "The values with spin–orbit coupling rest on a further run, with no atom moved and the spins started along c. All the others leave it out.", "The gap in r²SCAN is typically 20 to 30% too narrow, by our tests."], "caution": "Some of these results are doubtful; see the notes after them.", "values": {"magnetic_order": "ferrimagnetic", "kind_of_order_is_decided_in_this_method": false, "net_moment_μB_per_formula_unit": 0.0, "site_moments_μB": {"Gd1": 6.87, "Gd2": -6.87}, "with_spin_orbit": {"sizes_of_spin_moments_μB": {"Gd": 6.84}}, "without_it_on_the_same_k_points": {"sizes_of_spin_moments_μB": {"Gd": 6.87}}, "list_of_orders": [{"order": "spins opposed in all of the Gd1–Gd2 pairs at 3.92 Å, none at 4.49 Å, all at 5.47 Å and all at 6.06 Å", "energy_meV_per_magnetic_atom": -0.4}, {"order": "the ground state's order (spins opposed in all of the Gd1–Gd2 pairs at 3.92 Å, all at 4.49 Å, all at 5.47 Å and all at 6.06 Å)", "energy_meV_per_magnetic_atom": -0.4}, {"order": "spins opposed in all of the Gd1–Gd2 pairs at 3.92 Å, none at 4.49 Å, all at 5.47 Å and half at 6.06 Å", "energy_meV_per_magnetic_atom": -0.3}, {"order": "spins opposed in all of the Gd1–Gd2 pairs at 3.92 Å, all at 4.49 Å, none at 5.47 Å and all at 6.06 Å", "energy_meV_per_magnetic_atom": -0.3}, {"order": "parallel spins", "energy_meV_per_magnetic_atom": 0}]}, "structure": {"cell": {"a": 6.968, "b": 7.311, "c": 11.032, "alpha": 104.19, "beta": 107.91, "gamma": 93.75}, "sites": [["Gd", "2i", 0.1185, 0.3432, 0.2332], ["Gd", "2i", 0.1573, 0.1157, 0.7318], ["W", "2i", 0.2274, 0.8147, 0.133], ["W", "2i", 0.2694, 0.5904, 0.6261], ["O", "2i", 0.099, 0.013, 0.1803], ["O", "2i", 0.1316, 0.6425, 0.1985], ["O", "2i", 0.1577, 0.7871, 0.7007], ["O", "2i", 0.1606, 0.7323, 0.9592], ["O", "2i", 0.164, 0.5065, 0.4503], ["O", "2i", 0.2231, 0.4081, 0.6981], ["O", "2i", 0.4654, 0.3488, 0.332], ["O", "2i", 0.5054, 0.1241, 0.7944], ["Br", "2i", 0.2395, 0.0004, 0.4799], ["Br", "2i", 0.313, 0.2841, 0.0201]], "relaxed_in": "r²SCAN", "starting_structure": "a calculated one from the Materials Project"}, "ground_state": {"method": "r²SCAN", "program": "dft", "energy_above_hull_meV_per_atom": 0}, "notes_on_the_results": {"notes": ["By their coarse meshes of k-points, the list's energies can be several meV off.", "The lowest orders that were compared lie within 1 meV per magnetic atom of each other, so in this method the crystal would order only below about 10 K, if at all, unless other pairs of spins couple more strongly.", "The magnetic order is undecided, since the lowest states are too close to rank with confidence. One of them has a net moment of 3.5 μB per formula unit, and the values are for another. Its opposed Gd moments are equal, as in an antiferromagnet, and it counts as ferrimagnetic only because no symmetry relates their sites. Spins are opposed in all of the Gd1–Gd2 pairs at 3.92 Å and in all at 4.49 Å.", "This is the lowest state found from 34 collinear starts. The list's distances and energies, per Gd, are from rougher runs with fewer k-points, on the structure relaxed from parallel spins. With the full k-points, and relaxed only where that promised a gain, this state lies 0.4 meV per Gd below parallel spins. Relaxing this order promised next to no gain, so its structure is the one to which the parallel start relaxed. In the rougher runs, an opposed order at −0.2 meV per Gd has a gap in r²SCAN that is 0.05 eV wider than parallel spins'. The list leaves out further states, from −0.3 up."]}}